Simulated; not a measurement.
{"subject": "Diffusion of one Ta adatom on bare C54-TiSi₂(001)", "series": ["Adatoms on bare C54-TiSi₂(001), in which the adatom changes", "Ta adatoms on bare faces of compounds and semiconductors, in which the substrate changes"], "substrate": "The cell has Ti₃₂Si₆₄ and one adatom, in 12.55 × 12.62 Å at 98°, and is 22.0 Å high. The slab was cut from the bulk crystal, with 4 atomic layers. The lowest 2 are held at the bulk's places. Its lattice constants are r²SCAN+rVV10's. This four-layer slab takes a slight (2×1) distortion, which is calculated and not a measured one. This clean face is only metastable. The clean slab was relaxed in each semilocal method, also from one random shake, which found nothing lower by over 0.02 eV.", "method": {"r²SCAN+rVV10": "Plane-wave PAW in the DFT code, with a cutoff of 450 eV (the middle of a smooth one), 3 × 3 k-points centred on Γ, Gaussian smearing of 0.15 eV extrapolated to zero, and a dipole correction. Spin is collinear, with a free moment. Each site and saddle is converged to 0.03 eV/Å on DFT's own forces, and each saddle's DFT curvature along its path is negative or nearly zero, unless a doubt says otherwise. Forces had an SCF tolerance of 1e-6 eV an atom, which is looser than the default. Each energy had the default, and the program's search for lower electronic states.", "rev-vdW-DF2": "Converged in the same way in the same cell, with a cutoff of 420 eV. Its points began at r²SCAN+rVV10's, and it had no search of its own for other sites or paths.", "RPBE": "Converged in the same way in the same cell, with a cutoff of 420 eV. Its points began at r²SCAN+rVV10's, and it had no search of its own for other sites or paths.", "search": "The learned potential PET-MAD-S v1.6.0, corrected to this case's 216 r²SCAN+rVV10 points, proposed the structures. From 14 unlike places it found 23 sites and traced 72 paths between sites. Exchange with the surface's atoms isn't covered. Every energy here is DFT's, but which sites a saddle joins, and the stability of each point in other directions, rest on that corrected potential.", "left_out": "The energies have no zero-point or thermal part, and no spin–orbit coupling. The cell is neutral, and the surface has no defects but those named."}, "known_errors": ["Against 87 measured barriers on flat faces, mostly of metals, r²SCAN+rVV10's median error is 26% (0.08 eV), more often too high than too low, which misses our mark of 20%. Between cases that share an adatom or a substrate and differ by over 0.1 eV, it has the right order in 169 of 186 pairs, with a mean error of 47% of the mean difference. The measurements have errors too, and those of different laboratories sometimes differ severalfold. Only 9 of them aren't on metals (Ge(001), Si(001), TiO2(110), graphene), and there the median error is 31% (0.09 eV), or 26% in PBEsol.", "Against 26 measured adsorption energies of metal atoms, nearly all on metals, r²SCAN+rVV10's median error is 26% (0.53 eV; always guessing the measured median gives 15%), and it binds too strongly in 21. That misses our mark of 10%.", "A harder search from other starts, begun on another potential, was made for 19 random cases of this sort (4 slower ones, on the less symmetric faces above all, had not ended, and may do worse). It changed 1 of 18 barriers by over 0.03 eV (+0.12 eV), and 3 more had a value in only one of the searches. Rearranged structures are only met by chance, and it met one over 0.1 eV below the usual search's lowest in 4 of those cases. In one its lowest site was 0.1 eV (3%) lower.", "Thicker or wider slabs of this sort weren't tried with an adatom."], "meanings": "An adsorption energy is from the clean slab and the free atom, and is negative where the atom binds. A barrier for hopping is the highest saddle on the lowest route that was found from the adatom's lowest site to a copy of it, less that site's energy. A structure counts as rearranged, and not as a site, if an atom of the slab has left its place, or if the adatom lies over 2 Å below where it would touch the slab from above (by covalent radii).", "doubts": ["Some of these results are doubtful; see the notes after them."], "energies_eV": {"adsorption energy": {"r²SCAN+rVV10": -6.002, "rev-vdW-DF2": -6.04, "RPBE": -5.202}, "adsorption energy in the rearranged structure": {"r²SCAN+rVV10": -9.872}}, "not_found": ["The barrier for hopping in the easiest direction isn't given in r²SCAN+rVV10, rev-vdW-DF2 and RPBE, as r²SCAN+rVV10's lowest route runs below the site from which it starts, by 0.18 eV on the corrected potential, so the atom may be trapped on the way. That route's top lies 0.48, 0.32 and 0.25 eV above the site.", "The barrier for hopping in any other direction isn't given in r²SCAN+rVV10, rev-vdW-DF2 and RPBE, as r²SCAN+rVV10's lowest route runs below the site from which it starts, by 0.18 eV on the corrected potential, so the atom may be trapped on the way. That route's top lies 0.51, 0.33 and 0.27 eV above the site."], "agreement_between_methods": ["The adsorption energy spans 0.838 eV among these 3 methods, or 15% of their mean size.", "They agree on the sign of each energy that more than one of them gives."], "sites_and_saddles_in_r²SCAN+rVV10": {"lowest site": {"nearest_neighbours_A": "1 Si at 2.46, 1 Si at 2.49, 1 Si at 2.55, 1 Ti at 2.59", "height_over_the_clean_slab's_outermost_atom_A": 1.73, "most_displaced_atom_of_the_slab": "Si, by 1.19 Å, with its neighbours 1 Si at 2.37, 1 Si at 2.39, 1 Si at 2.47, 1 Ti at 2.52, 1 Ti at 2.58, 1 Ti at 2.86 Å", "adatom's_Bader_charge_e": 0.26, "adatom's_Hirshfeld_moment_muB": 0.0, "change_in_the_work_function_eV": -0.17, "atoms_around_the_adatom_A": "Ta 0.00 0.00 0.00; Si 0.64 1.61 -1.74; Si -1.69 -0.44 -1.78; Si -0.51 -2.27 -1.04; Ti 1.62 -1.02 -1.75; Ti -2.08 2.02 -1.76; Si 3.21 1.23 -1.77; Si 0.99 0.21 -3.91"}, "saddle of the hop in the easiest direction, whose barrier isn't given": {"energy_over_the_lowest_site_eV": 0.479, "nearest_neighbours_A": "1 Si at 2.37, 1 Si at 2.43, 1 Ti at 2.63", "height_over_the_clean_slab's_outermost_atom_A": 1.78, "most_displaced_atom_of_the_slab": "Si, by 0.46 Å", "adatom's_Bader_charge_e": 0.03, "adatom's_Hirshfeld_moment_muB": -0.06, "change_in_the_work_function_eV": -0.23, "adatom's_rough_share_of_the_motion_along_the_path": 0.69, "atoms_around_the_adatom_A": "Ta 0.00 0.00 0.00; Si 1.21 -0.83 -1.86; Si -1.75 -0.03 -1.69; Ti 0.23 1.85 -1.85; Ti -0.77 -2.64 -1.82; Si 2.89 1.20 -1.75; Si -2.59 2.44 -1.83; Si 0.64 0.59 -3.99"}, "saddle of the hop in another direction, whose barrier isn't given": {"energy_over_the_lowest_site_eV": 0.505, "nearest_neighbours_A": "2 Si at 2.43, 1 Ti at 2.51", "height_over_the_clean_slab's_outermost_atom_A": 1.77, "most_displaced_atom_of_the_slab": "Si, by 0.20 Å", "adatom's_Bader_charge_e": 0.12, "adatom's_Hirshfeld_moment_muB": 0.0, "change_in_the_work_function_eV": -0.18, "adatom's_rough_share_of_the_motion_along_the_path": 0.32, "atoms_around_the_adatom_A": "Ta 0.00 0.00 0.00; Si -1.66 -0.39 -1.73; Si 1.28 -1.13 -1.74; Ti 0.40 1.61 -1.89; Si -2.27 2.07 -1.68; Ti -0.71 -2.98 -1.83; Si 2.99 0.89 -1.74; Si 0.74 0.29 -3.99"}, "other site 1": {"energy_over_the_lowest_site_eV": 0.091, "nearest_neighbours_A": "1 Si at 2.47, 1 Si at 2.48, 1 Si at 2.57, 1 Ti at 2.58", "height_over_the_clean_slab's_outermost_atom_A": 1.76, "most_displaced_atom_of_the_slab": "Si, by 1.21 Å, with its neighbours 2 Si at 2.36, 1 Si at 2.48, 1 Ti at 2.54, 1 Ti at 2.62, 1 Ti at 2.84 Å", "adatom's_Bader_charge_e": 0.26, "adatom's_Hirshfeld_moment_muB": 0.0, "change_in_the_work_function_eV": -0.16, "atoms_around_the_adatom_A": "Ta 0.00 0.00 0.00; Si -1.52 0.85 -1.74; Si 1.55 0.67 -1.81; Si 1.89 -1.45 -0.96; Ti -0.63 -1.79 -1.75; Ti 0.33 2.84 -1.82; Si -3.29 -1.09 -1.84; Si -0.97 -0.47 -3.93"}, "other site 2": {"energy_over_the_lowest_site_eV": 0.317, "nearest_neighbours_A": "1 Si at 2.38, 1 Ti at 2.46", "height_over_the_clean_slab's_outermost_atom_A": 1.64, "most_displaced_atom_of_the_slab": "Si, by 0.77 Å", "adatom's_Bader_charge_e": 0.25, "adatom's_Hirshfeld_moment_muB": 0.0, "cell's_moment_muB": 1.13, "change_in_the_work_function_eV": -0.19, "atoms_around_the_adatom_A": "Ta 0.00 0.00 0.00; Si 0.47 -1.71 -1.58; Ti -0.69 1.62 -1.71; Si 1.90 0.93 -1.51; Si -2.13 -0.56 -1.51; Si -0.06 0.07 -3.82; Ti 3.07 -1.68 -1.69; Ti -1.52 -3.37 -1.68; Si 1.18 3.56 -1.70; Si -3.43 1.77 -1.66"}, "other site 3": {"energy_over_the_lowest_site_eV": 0.346, "nearest_neighbours_A": "1 Si at 2.37, 1 Ti at 2.46", "height_over_the_clean_slab's_outermost_atom_A": 1.66, "most_displaced_atom_of_the_slab": "Si, by 0.69 Å", "adatom's_Bader_charge_e": 0.24, "adatom's_Hirshfeld_moment_muB": 0.0, "change_in_the_work_function_eV": -0.16, "atoms_around_the_adatom_A": "Ta 0.00 0.00 0.00; Si 0.31 -1.64 -1.68; Ti -0.75 1.58 -1.74; Si 1.85 1.00 -1.49; Si -2.12 -0.61 -1.53; Ti 2.93 -1.64 -1.68; Si -0.18 0.06 -3.84; Si 1.09 3.53 -1.71; Ti -1.66 -3.36 -1.68"}, "rearranged structure": {"energy_over_the_lowest_site_eV": -3.87, "nearest_neighbours_A": "1 Si at 2.49, 1 Si at 2.59, 1 Si at 2.63, 1 Si at 2.65, 1 Ti at 2.73, 1 Si at 2.74, 1 Si at 2.78, 1 Ti at 3.04", "height_over_the_clean_slab's_outermost_atom_A": -0.15, "most_displaced_atom_of_the_slab": "Ti, by 1.72 Å, with its neighbours 1 Si at 2.47, 1 Si at 2.58, 1 Si at 2.60, 1 Si at 2.66, 1 Ti at 2.74, 1 Si at 2.75, 1 Si at 2.76, 1 Ti at 3.07 Å", "adatom's_Bader_charge_e": 0.75, "adatom's_Hirshfeld_moment_muB": 0.0, "change_in_the_work_function_eV": 0.61, "atoms_around_the_adatom_A": "Ta 0.00 0.00 0.00; Si 1.29 0.36 -2.10; Si 0.60 2.38 0.85; Si -2.62 -0.13 0.10; Si -1.45 0.94 -2.00; Ti -0.66 -1.62 -2.09; Si 0.67 -2.66 0.04; Si 2.60 0.96 0.04; Ti -1.95 2.33 0.16; Ti -2.37 -2.62 0.04; Ti 0.31 2.99 -1.95; Si 2.05 -2.14 -2.09; Ti 3.26 -1.72 0.03; Si -3.39 -1.17 -1.99"}}, "clean_surface": {"work_function_eV": {"r²SCAN+rVV10": 3.84, "rev-vdW-DF2": 4.03, "RPBE": 3.66}, "top_layer's_d_band_centre_from_the_Fermi_level_eV": {"r²SCAN+rVV10": {"Ti": 1.0}}}, "free_atom": {"moment_muB": {"r²SCAN+rVV10": 3.0, "rev-vdW-DF2": 3.0, "RPBE": 3.0}}, "notes_on_the_results": {"doubts": ["The search in r²SCAN+rVV10 ended with a site or path that DFT hadn't converged and that might change a barrier.", "The search in r²SCAN+rVV10 stopped at its limit of paths or time, with rival routes untraced, so a barrier may be too high.", "r²SCAN+rVV10 converged on a lower minimum than the one given, which the search's last paths don't include, so it may have missed a lower site.", "The search met a structure in which the atom has gone beneath the surface, or displaced or reacted with its atoms, and which is 3.87 eV lower in r²SCAN+rVV10. So any barriers are those of a metastable adatom, and the barrier to that structure, which wasn't calculated, may be lower.", "In r²SCAN+rVV10 a path between sites that is lower than the hop leads down into a rearranged structure, on the corrected potential. It wasn't counted as a hop, so the atom may well sink or react before it hops, and no rates are given.", "At the saddle of the hop in the easiest direction an atom far from the adatom has moved by 0.4 Å, so its energy probably depends on the cell's size.", "At the other site 2 an atom far from the adatom has moved by 0.4 Å, so its energy probably depends on the cell's size."]}, "run_times": ["r²SCAN+rVV10 relaxation of a clean slab (96 atoms): 609 s on 16 vCPUs (AMD EPYC).", "search for sites and paths on the learned potential PET-MAD-S v1.6.0 (97 atoms): 1,354 s on 8 vCPUs (AMD EPYC).", "r²SCAN+rVV10 single points that steer the search in the DFT code, 50 runs (97 atoms): 16 to 47 s each on one H100.", "search for sites and paths on the learned potential PET-MAD-S v1.6.0, corrected to the DFT points so far (97 atoms): 1,996 s on 8 vCPUs (AMD EPYC).", "search for sites and paths on the learned potential PET-MAD-S v1.6.0, corrected to the DFT points so far, 7 runs (97 atoms): 1,236 to 7,617 s each on 16 vCPUs (AMD EPYC, Intel Xeon).", "r²SCAN+rVV10 points that settle a minimum, and its search for lower states, in the DFT code, 7 runs (97 atoms): 67 to 175 s each on one H100.", "r²SCAN+rVV10 points that settle a saddle, and its search for lower states, in the DFT code, 15 runs (97 atoms): 72 to 163 s each on one H100.", "r²SCAN+rVV10 single point of a clean slab, with the search for lower states, in the DFT code (96 atoms): 622 s on 16 vCPUs (AMD EPYC).", "r²SCAN+rVV10 states of a free atom in the DFT code (1 atoms): 49 s on 8 vCPUs (AMD EPYC).", "r²SCAN+rVV10 single points for the adatom's vibrations in the DFT code, 2 runs (97 atoms): 32 to 80 s each on one H100.", "rev-vdW-DF2 relaxation of a clean slab, 2 runs (96 atoms): 63 to 347 s each on 16 vCPUs (AMD EPYC).", "rev-vdW-DF2 single point of a clean slab, with the search for lower states, in the DFT code (96 atoms): 359 s on 16 vCPUs (AMD EPYC).", "rev-vdW-DF2 states of a free atom in the DFT code (1 atoms): 31 s on 8 vCPUs (AMD EPYC).", "rev-vdW-DF2 points that settle a saddle, and its search for lower states, in the DFT code, 6 runs (97 atoms): 51 to 92 s each on one H100.", "rev-vdW-DF2 points that settle a minimum, and its search for lower states, in the DFT code, 2 runs (97 atoms): 44 to 55 s each on one H100.", "RPBE relaxation of a clean slab, 2 runs (96 atoms): 68 to 355 s each on 16 vCPUs (AMD EPYC).", "RPBE single point of a clean slab, with the search for lower states, in the DFT code (96 atoms): 402 s on 16 vCPUs (AMD EPYC).", "RPBE states of a free atom in the DFT code (1 atoms): 17 s on 8 vCPUs (AMD EPYC).", "RPBE points that settle a saddle, and its search for lower states, in the DFT code, 6 runs (97 atoms): 57 to 88 s each on one H100.", "RPBE points that settle a minimum, and its search for lower states, in the DFT code, 2 runs (97 atoms): 46 to 78 s each on one H100."]}